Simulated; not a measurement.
{"formula": "ZrNb", "space_group": "Pmmn", "property": "Bader charges", "method": {"name": "r²SCAN, with Bader's analysis of the density", "program": "our DFT code", "known_error": "In our tests on over 100 crystals, our DFT code's and VASP's mean charges of an element differed by 0.01 e in the median, and by about 0.3 e at most, in perchlorates, where our DFT code's match a calculation with all the electrons."}, "notes": ["Sites are numbered by element in the order of the structure's list, and are given only where an element's atoms differ by 0.05 e or more.", "A Bader charge is not an oxidation state: in a salt it's usually smaller, and in an alloy it also counts how the atoms share the space.", "Our own script averages the atoms' charges, and gives any maximum of the density on a bond between two like atoms of a non-metal or metalloid to those atoms.", "Electrons between the atoms, as in an electride, count as an atom's unless the density has a maximum there."], "caution": "The crystal's structure or ground state is in some doubt; see the notes after the results.", "structure": {"origin_choice": 2, "cell": {"a": 3.414, "b": 4.968, "c": 9.727}, "sites": [["Zr", "2a", 0.25, 0.25, 0.0332], ["Zr", "2b", 0.25, 0.75, 0.2576], ["Nb", "2a", 0.25, 0.25, 0.4944], ["Nb", "2b", 0.25, 0.75, 0.716]], "relaxed_in": "r²SCAN", "starting_structure": "a calculated one from the Open Quantum Materials Database"}, "values": {"mean_charges_e": {"Zr": 0.46, "Nb": -0.46}, "charges_of_unlike_sites_e": {"Zr1": 0.16, "Zr2": 0.76, "Nb1": -0.17, "Nb2": -0.75}, "mean_basin_volumes_Å3": {"Zr": 20.0, "Nb": 21.2}}, "ground_state": {"method": "r²SCAN", "program": "our DFT code", "energy_above_hull_meV_per_atom": 65, "magnetic_order": "none"}, "notes_on_the_results": {"notes": ["The remaining notes are on the crystal's structure and ground state.", "Another structure of this formula, one from Alexandria in space group P4/nmm, lies 10 meV per atom below the crystal."]}, "run_times": {"this_property": ["Our DFT code, r²SCAN single point with Bader charges (8 atoms, 560 k-points): 50 s on 4 vCPUs (Intel Xeon)."]}}